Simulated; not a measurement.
{"formula": "ScFeAl4", "space_group": "Pmma", "property": "magnetic ground state among collinear orders", "method": {"name": "r²SCAN", "program": "dft", "known_error": "On metals of V to Ni other than oxides and halides in our tests, it told rightly whether a magnet has a net moment or is an antiferromagnet in 82 of 96, made strong magnets' net moments 14% too large on average, and gave moments to 13 of 22 that have no magnetic order. Its competing phases and elements may have used any of our builds. Put on one zero, their energies agreed within 0.13 meV per atom in nine of ten, but about one magnetic run in fifty ended in another state."}, "notes": ["The moments are spins alone, and a site's is that within a sphere whose radius is about 0.4 of its atom's shortest bond.", "r²SCAN puts the magnetic metals Cr, Fe and Co too low in energy beside many of their compounds, so one that has been made can seem unstable, most of all where that element is among its competing phases.", "Plain r²SCAN's moments in the antiferromagnetic metals that we tested were about right where the measured ones are large, but 1 to 2 μB too high where those are about 2 μB or less. Plain r²SCAN also gives moments, small or large, to many metals that have no magnetic order."], "structure": {"cell": {"a": 7.595, "b": 3.907, "c": 6.513}, "sites": [["Sc", "2e", 0.25, 0, 0.384], ["Fe", "2e", 0.25, 0, 0.7998], ["Al", "2a", 0, 0, 0], ["Al", "2f", 0.25, 0.5, 0.0481], ["Al", "4j", 0.0668, 0.5, 0.6889]], "relaxed_in": "r²SCAN", "starting_structure": "a calculated one from the Alexandria database"}, "values": {"magnetic_order": "antiferromagnetic", "kind_of_order_is_decided_in_this_method": true, "net_moment_μB_per_formula_unit": 0.0, "site_moments_μB": {"Fe": [1.23, -1.23]}}, "ground_state": {"method": "r²SCAN", "program": "dft", "energy_above_hull_meV_per_atom": 91}, "notes_on_the_results": {"notes": ["Spins are opposed in all of the Fe–Fe pairs at 3.91 Å and in none at 4.61 Å. The spins form alternating (010) layers, 3.9 Å apart.", "This is the lowest state found from eight collinear starts. With the two compared states relaxed and with the full k-points, this state lies 18.0 meV per Fe below parallel spins."]}}